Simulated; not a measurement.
{"formula": "Zn2SnO4", "space_group": "P4_122", "property": "a dopant's or impurity's charge states, levels and formation energy", "of": {"defect": "interstitial Si"}, "series": ["Guests between the atoms in Zn2SnO4 (P4_122)", "Si between the atoms in different crystals"], "results": {"r²SCAN": {"method": {"name": "r²SCAN supercell at one k-point, searched from several starting structures in PBEsol, corrected for its size, and set against HSE06's band edges, with the energies of the states that are stable or nearly so from a larger supercell of 280 atoms", "program": "VASP 6.6.1 for the supercells and the alignment of the band edges, and our DFT code for the host's permittivities, gap in HSE06 and competing phases, with our own scripts for the search, the relaxations and the size correction", "known_error": "As it's run here, against 10 measured levels of interstitials (all in Si or Ge), this method was 0.08 eV off on average, or 7% of the gap (18% at worst), where guessing mid-gap is 27% off. Any that it didn't find in the gap (2) count as at its edge. That passed our mark. The tests of the method as it's run here weren't blind: the calculation, and our rules for which values count, were refined after results on those cases had been seen, though nothing was fitted to them. Formation energies were checked only for 8 interstitial 3d metals in Si, and were 0.43 eV (16%) from measured ones on average, and mostly too low.", "formation_energies": "They are VASP's, all lowered by 0.24 eV, which is our DFT code's difference from it on single points at a charge of +4, each with its own elements. That is because VASP's PAW files here are lighter."}, "values": {"host_band_gap_in_HSE06_eV": 3.27, "stable_charges": [4, 3], "further_charges_may_be_stable": true, "transition_levels": [{"charges": "+4/+3", "above_valence_band_eV": null, "below_conduction_band_eV": null}], "formation_energy_with_fermi_level_at_valence_band_top_eV": {"+4": -6.62, "+3": null}, "formation_energy_with_fermi_level_in_mid_gap_eV": -0.08, "growth_for_these_energies": {"favours_the_defect": "most", "chemical_potentials_from_elements_at_0_K_eV": {"Si": -3.68}, "in_equilibrium_with": ["the phases into which the crystal would decompose, in its place", "elemental Sn", "solid ZnO from the Materials Project", "solid SnO₂ from the Materials Project", "solid Zn₂SiO₄ from the Materials Project"]}}, "bader_charges": {"method": "Bader's partition of r²SCAN's density in our DFT code, on VASP's structures and spins, in units of e. They are usually much smaller than formal charges.", "by_the_cell's_charge": {"+4": {"guest": 3.3, "nearest_neighbours": [{"element": "O", "count": 6, "mean_charge": -1.42, "in_the_perfect_crystal": -1.31}]}}}, "second_code": {"method": "Our DFT code repeated the stable states in r²SCAN as single points on VASP's structures and spins, with its own PAW files and its own energies of the elements. It then searched each for a lower electronic state, with the spin free and the atoms held. The structures, the band edges, any change in a larger supercell and any hydrogen-like estimate are taken from the first calculation, so those aren't checked.", "formation_energy_from_the_elements_in_mid_gap": {"VASP_eV": -3.52, "dft_eV": -3.76, "difference_as_percent": -6.8}, "search_by_charge": {"+4": "It found no state more than 0.05 eV lower."}}}, "HSE06": {"method": {"name": "HSE06 supercell at one k-point, with the atoms relaxed from where r²SCAN left them after a search in PBEsol, and corrected for its size, with r²SCAN's changes of energy in a larger supercell of 280 atoms", "program": "Our DFT code, after the semilocal runs in VASP 6.6.1, with our own scripts for the search, the relaxations and the size correction", "known_error": "As it's run here, against 9 measured levels of interstitials (all in Si or Ge), this method was 0.13 eV off on average, or 12% of the gap (28% at worst), where guessing mid-gap is 26% off. Any that it didn't find in the gap (2) count as at its edge. That missed our pass mark, since it lacked over a fifth of the levels. It gave no value for 1 more. The tests of the method as it's run here weren't blind: the calculation, and our rules for which values count, were refined after results on those cases had been seen, though nothing was fitted to them."}, "values": {"host_band_gap_eV": 3.31, "stable_charges": null, "transition_levels": [{"charges": "+4/+3", "above_valence_band_eV": null, "below_conduction_band_eV": null}, {"charges": "+3/+2", "above_valence_band_eV": null, "below_conduction_band_eV": null}, {"charges": "+2/+1", "above_valence_band_eV": null, "below_conduction_band_eV": null}, {"charges": "+1/0", "above_valence_band_eV": null, "below_conduction_band_eV": null}]}}, "DD-RSH-CAM": {"method": {"name": "DD-RSH-CAM supercell at one k-point, with the atoms relaxed from where r²SCAN left them after a search in PBEsol, and corrected for its size, with r²SCAN's changes of energy in a larger supercell of 280 atoms", "program": "Our DFT code, after the semilocal runs in VASP 6.6.1, with our own scripts for the search, the relaxations and the size correction", "known_error": "As it's run here, against 9 measured levels of interstitials (all in Si or Ge), this method was 0.23 eV off on average, or 20% of the gap (54% at worst), and mostly too high, where guessing mid-gap is 26% off. Any that it didn't find in the gap (2) count as at its edge. That missed our pass mark, since it lacked over a fifth of the levels. It gave no value for 1 more. The tests of the method as it's run here weren't blind: the calculation, and our rules for which values count, were refined after results on those cases had been seen, though nothing was fitted to them."}, "values": {"host_band_gap_eV": 4.78, "stable_charges": null, "transition_levels": [{"charges": "+4/+2", "above_valence_band_eV": null, "below_conduction_band_eV": null}, {"charges": "+2/+1", "above_valence_band_eV": null, "below_conduction_band_eV": null}, {"charges": "+1/0", "above_valence_band_eV": null, "below_conduction_band_eV": null}]}}}, "agreement": "This defect has settled charges or levels only in r²SCAN, so no other functional confirms them.", "formation_energy_from_the_elements_in_mid_gap": {"about": "The guest comes from its element at 0 K, and any atom that it replaces returns to its own, so no compound limits their chemical potentials. The Fermi level is in the middle of HSE06's gap, and each method has its own lowest charge there. The elements have r²SCAN's structures and magnetic orders in each method, but for weak moments and moves worth under 0.05 eV, and any change that r²SCAN found in a larger supercell is added in each. Unless it's noted otherwise, the r²SCAN and rev-vdW-DF2 values are VASP's, shifted by our DFT code's difference from it on single points in r²SCAN. The HSE06 value comes from the same code and supercells as its levels, with no dispersion forces. The rev-vdW-DF2 value comes from single points in VASP on r²SCAN's structures and spins, at each charge within 0.5 eV of the lowest in r²SCAN. HSE06's and rev-vdW-DF2's formation energies haven't been checked against measurements. The shift of VASP's values is 0.24 eV downwards.", "r²SCAN": {"program": "VASP, shifted towards our DFT code", "charge": 4, "energy_eV": -3.76}, "HSE06": {"program": "our DFT code", "charge": 4, "energy_eV": -3.71, "by_charge_with_fermi_level_at_valence_band_top_eV": {"+4": -10.34}}, "rev-vdW-DF2": {"program": "VASP, shifted towards our DFT code", "charge": 4, "energy_eV": -3.68}, "agreement": {"on_the_sign": "they agree", "spread_eV": 0.08, "spread_as_percent_of_the_mean_size": 2}}, "explaining_quantities": {"about": "These are for the first supercell, and the charges that came out stable, except those whose energy is only an estimate. Each functional relaxes from the last one's structure, and stops once it's predicted to gain under 8 meV more (16 in r²SCAN, after its first step), so distances may be a few hundredths of an Å off its own minimum, or still the last one's. One k-point can split bonds that should be equal, by as much as 6% for a soft centre in a narrow gap, and so a splitting of that size doesn't show a real distortion. A guest's move off its site may be false too. Orbitals are Kohn–Sham ones at the supercell's one k-point, which misses the band edges, and count from that functional's own valence-band top with no correction for the cell's charge, so they aren't transition levels. The nearest atoms needn't all be bonded.", "host_band_edges_on_r²SCAN's_structure_with_the_mean_potentials_aligned": {"r²SCAN": {"valence_band_top_eV": 0.0, "conduction_band_bottom_eV": 2.01}, "HSE06": {"valence_band_top_eV": -0.96, "conduction_band_bottom_eV": 2.31}}, "host_static_permittivity_in_r²SCAN_principal_values": [10.9, 10.9, 10.9], "r²SCAN": {"moments_and_shares": "within VASP's atomic spheres", "by_charge": {"+4": {"nearest_atoms_Å": {"O": [1.79, 1.81, 1.81, 1.85, 1.86, 1.89]}, "largest_move_of_a_host_atom_Å": 2.93, "the_cell's_moment_μB": 0, "highest_filled_orbital": {"eV": -0.04, "percent_on_the_guest": 0}, "lowest_empty_orbital": {"eV": 2.55, "percent_on_the_guest": 1}}}}, "HSE06": {"moments_and_shares": "Hirshfeld's and Voronoi's, in our DFT code", "by_charge": {"+4": {"is_settled": false, "nearest_atoms_Å": {"O": [1.78, 1.81, 1.81, 1.85, 1.86, 1.89]}, "largest_move_of_a_host_atom_Å": 2.94, "the_cell's_moment_μB": 0, "highest_filled_orbital": {"eV": -0.03, "percent_on_the_guest": 0}, "lowest_empty_orbital": {"eV": 3.87, "percent_on_the_guest": 0}}}}, "DD-RSH-CAM": {"moments_and_shares": "Hirshfeld's and Voronoi's, in our DFT code", "by_charge": {"+4": {"is_settled": false, "nearest_atoms_Å": {"O": [1.77, 1.8, 1.8, 1.84, 1.85, 1.89]}, "largest_move_of_a_host_atom_Å": 2.94, "the_cell's_moment_μB": 0, "highest_filled_orbital": {"eV": -0.02, "percent_on_the_guest": 0}, "lowest_empty_orbital": {"eV": 5.36, "percent_on_the_guest": 0}}, "+2": {"is_settled": false, "nearest_atoms_Å": {"O": [1.61, 1.62, 1.64, 1.68]}, "largest_move_of_a_host_atom_Å": 0.71, "the_cell's_moment_μB": 0, "highest_filled_orbital": {"eV": 2.79, "percent_on_the_guest": 2}, "lowest_empty_orbital": {"eV": 5.58, "percent_on_the_guest": 0}}}}}, "structure": {"host": {"relaxed_in": "r²SCAN", "relaxed_by": "our DFT code", "cell": {"a": 6.133, "c": 8.615}, "sites": [["Zn", "4a", 0, 0.225, 0], ["Zn", "4c", 0.2538, 0.2538, 0.375], ["Sn", "4b", 0.5, 0.2339, 0], ["O", "8d", 0.0103, 0.2554, 0.7561], ["O", "8d", 0.2574, 0.4776, 0.9901]], "starting_structure": "a calculated one from the Alexandria database"}, "defect_in_r²SCAN": {"supercell_vectors_Å": [[6.133, 6.133, -8.615], [6.133, -6.133, -8.615], [-6.133, 6.133, -8.615]], "the_16_nearest_atoms_from_the_guest_by_charge_Å": {"+4": [["O", 1.19, -1.33, -0.05], ["O", -0.04, -0.02, 1.81], ["O", 1.26, 1.3, -0.03], ["O", -1.29, 1.33, -0.07], ["O", -0.04, -0.02, -1.86], ["O", -1.32, -1.36, 0.05], ["Zn", 1.55, -1.4, 2.15], ["Sn", -1.56, -1.43, 2.17], ["Sn", 0.08, 3.04, -0.01], ["Zn", 1.53, 1.46, -2.18], ["Sn", -1.56, 1.42, -2.2], ["Zn", 1.87, -1.49, -1.89], ["Sn", 0.03, -3.09, 0.02], ["O", -0.06, 2.86, -2.06], ["O", -0.05, -2.87, 2.05], ["Zn", -0.03, 1.56, 3.19]]}}}, "notes": {"on all the methods": ["Charges from +4 to 0 were calculated, in a supercell of 112 atoms whose images lie 12.2 Å apart. There, at one mean-value k-point, away from Γ, VASP relaxed 72 defect structures with PBEsol, and then, with r²SCAN, the best at each charge that the defect held. A relaxation stops, often at its first step in the second functional, once it is predicted to gain under 4 meV more in the first or 8 meV in the second (16 after its first step), and that gain is counted. One that runs out of steps may have up to 50 meV left. The size correction (after Kumagai and Oba) uses a static permittivity of 10.9. Of the structures in PBEsol, 24 began from random places, at charges of +4 and +2, and two of these came to no usable end. Where PBEsol left other forms near the best there, the lowest few were relaxed in r²SCAN too. Last, five in PBEsol began from the best structure of a nearby charge. That stage, with its finds carried to nearby charges, lowered the first supercell's own state by 0.66 eV at +4.", "Only its likeliest places and some random ones were calculated, so a lower one may have been missed.", "A guest that takes a host atom's site, and leaves that atom between the others, can count as this defect too, but the search often misses such forms. The values aren't compared with those of the two as separate defects, which may cost less.", "At a charge of +4 it has in effect taken one Zn's site in the first supercell, so the atom without a site is the host's.", "Only the nearest neighbours are listed, so longer bonds may be left out.", "Every value leaves out spin–orbit coupling, which in r²SCAN hardly changes the host's gap.", "The host was relaxed with its symmetry kept. On a coarser k-mesh that both codes took, VASP's gap with the supercell's PAW files differs from our DFT code's in HSE06 by −0.052 eV (−1.6%), and in DD-RSH-CAM by −0.070 eV (−1.5%). The conduction-band bottom is set by our DFT code's gap, so depths below it from VASP's cells would change by as much against VASP's own.", "DD-RSH-CAM's share of exact exchange comes from the electronic permittivity in r²SCAN, and wasn't made self-consistent. Fitted to the screening in the random-phase approximation on r²SCAN's bands, its inverse range is 1.46 Å⁻¹.", "The search can still miss a lower structure. In 91 settled defects of a random sample, twelve further random starting structures at each charge that they held lowered the least energy at some Fermi level by over 0.1 eV in 11, in r²SCAN's first supercell. The median of those falls was 0.4 eV (17% of the gap), and the largest 1.9 eV. Counting unstable charges too, 27 of 424 states fell by over 0.1 eV. This record's values include no such further random structures.", "To scale any error here, 0.1 eV is 3.1% of this crystal's gap in HSE06. The tests and other runs of ours that the methods' notes cite mostly used earlier builds of the programs."], "on r²SCAN": ["Aligned by the mean electrostatic potential, HSE06's valence-band top lies 0.96 eV below r²SCAN's, and its conduction-band bottom 0.30 eV above r²SCAN's, whose gap is 2.01 eV with the supercell's settings. Unless it is said below, a deep level stays put while those edges move, so its depth changes by that edge's shift.", "With r²SCAN, VASP also relaxed the states that are stable or nearly so in a larger supercell, of 280 atoms whose images lie 16.2 Å apart, and corrected them likewise. That changed their energies by +0.19 eV at +4. The results include those changes, while the structures are the first cell's. Any other charge takes the change of the nearest one that was repeated. Counting from the valence-band top, the first cell alone gave (+4/+3) not settled; (+3/+2) not settled; (+2/+1) not settled; (+1/0) not settled. A still larger cell might move the formation energy by up to as much again, either way.", "The level (+4/+3) isn't settled: at a charge of +3, no state was found that holds its electron, but with a calculated band mass of 0.25 free-electron masses that would be bound too tightly for a hydrogen-like model. It isn't known whether the defect can turn negative.", "At a charge of +4, it has 6 O at 1.79 to 1.89 Å, and one Zn atom has moved 2.9 Å away from it.", "At a charge of +2 it or the atoms near it can rearrange, but the best such structure that was found misses being stable by 0.59 eV where it comes nearest: it has 4 O at 1.64 to 1.70 Å, and 2 Zn atoms have moved 0.6 to 0.7 Å away from it.", "These energies put the crystal 7 meV per atom above its competing phases of other formulas, which is within the functional's error, so it is taken as level with them, which narrows the chemical potentials' range or fixes them. From its element at 0 K, whatever else that would form, it costs 3.68 eV less.", "These further numbers aren't settled. By r²SCAN's own states, at +4, +3, +2, +1 and 0, the metastable (+3/+2) lies 1.40 eV below the conduction-band bottom, (+1/0) lies 0.58 eV inside the conduction band, (+2/+1) lies 0.96 eV inside the conduction band and (+4/+3) lies 1.49 eV inside the conduction band. A carrier in a wide orbital is counted from its band edge there, and moves with it from r²SCAN to HSE06. The energy of so spread an electron depends on the cell. At its one k-point, the perfect crystal's lowest empty level lies 0.71 eV above the conduction-band bottom.", "Whether a charge more negative than +3 is stable isn't known, since that turns on an energy that this method can't give.", "These numbers aren't settled, and are only for information. With the Fermi level at the valence-band top, the formation energy came out at −3.60 eV or less at a charge of +3, −0.58 eV or less at +2, 2.58 eV or less at +1 and 5.82 eV or less at 0. A bound isn't a run's energy, but that of the next charge with a weakly bound carrier added.", "O₂ is taken as no richer than at 1000 K and 1 bar, and all else is at 0 K. With the Fermi level less than 1.66 eV above the valence-band top its energy is below zero, so it would form until it had pushed the Fermi level back.", "The size correction reaches 2.6 eV in the first supercell, so the energy at a charge of +4 is less sure. HSE06 often makes so wide a gap too narrow, by a few tenths of an eV or, in the widest, by over 2 eV, so levels may lie further from one edge or both than is given, and one just inside the true gap may be missed. The edges' error also passes into the formation energies of charged states, and of those with a shallow or localised carrier.", "The chemical potentials rest on energies at 0 K in r²SCAN, by our DFT code, of the elements, the host and any competing phases, each relaxed within its symmetry and searched for lower magnetic states in small cells. Those phases were picked from lists of known and predicted crystals by earlier calculations and learned potentials' estimates, so one may have been missed. Unmeasured cells that seem to be only the host with a little of the guest weren't counted."], "on HSE06": ["Our DFT code then relaxed the perfect cell and six of the defect's structures in HSE06, on the same lattice. The perfect cell's atoms moved by up to 0.02 Å, which gained 0.13 eV, and the defect's structures were given the same moves beforehand. The valence-band top and the gap of 3.31 eV are HSE06's by our DFT code for the crystal's own cell, whose atoms were relaxed likewise, but on a k-mesh and with its symmetry kept. That widened the gap by 0.04 eV.", "At each structure's end our DFT code searched for a lower electronic state, with the net spin free. The atoms were held in that search, so it can miss a state that is lower only once they have moved. For the states that count it found none more than 0.03 eV lower.", "With r²SCAN, VASP also relaxed the states that are stable or nearly so in a larger supercell, of 280 atoms whose images lie 16.2 Å apart, and corrected them likewise. That changed their energies by +0.19 eV at +4. HSE06 wasn't run in that cell, and its energies at those charges are given the same changes. Any other charge takes the change of the nearest one that was repeated.", "As the Fermi level rises through the gap, the defect's charge seems to go from +4 to +3, then +2, then +1, then 0. (+4/+3) isn't settled: at a charge of +3, no state was found that holds its electron, but with a calculated band mass of 0.25 free-electron masses that would be bound too tightly for a hydrogen-like model. (+3/+2) isn't settled: at a charge of +3, no state was found that holds its electron, but with a calculated band mass of 0.25 free-electron masses that would be bound too tightly for a hydrogen-like model. (+2/+1) isn't settled: at a charge of +2, a further electron may well be held like the one before it, but this method can't show by how much. (+1/0) isn't settled: at a charge of +1, a further electron may well be held like the one before it, but this method can't show by how much. It isn't known whether the defect can turn negative.", "Counting from the valence-band top, the study from r²SCAN's energies, in HSE06's gap of 3.27 eV on r²SCAN's structure, has (+4/+3) not settled; (+3/+2) not settled; (+2/+1) not settled; (+1/0) not settled. Not all of that study's levels are settled.", "At a charge of +4, it has 6 O at 1.78 to 1.89 Å, and one Zn atom has moved 2.9 Å away from it.", "At a charge of +2 it can rearrange, but the best such structure that was found misses being stable by 0.61 eV where it comes nearest: it has 4 O at 1.63 to 1.70 Å, and 2 Zn atoms have moved 0.6 to 0.7 Å away from it.", "In HSE06 some of the charge is in a band at a charge of +1, so that state is left out.", "The defect's own relaxation in HSE06 gained 0.04 eV at +4, 0.09 eV at +3, 0.07 eV at +2 and 0.45 eV at 0.", "These further numbers aren't settled. States at a charge of +3 and +1 aren't counted, since some of the charge is in a band. If they are counted, then by HSE06's own states, at +4, +3, +2, +1 and 0, the metastable (+3/+2) lies 0.13 eV below the conduction-band bottom, (+1/0) lies 0.02 eV inside the conduction band, (+4/+3) lies 0.24 eV inside the conduction band and (+2/+1) lies 0.97 eV inside the conduction band. The energy of so spread an electron depends on the cell. At its one k-point, the perfect crystal's lowest empty level lies 0.71 eV above the conduction-band bottom, and the electron gains up to 0.10 eV by exchange with itself.", "HSE06 often makes so wide a gap too narrow, by a few tenths of an eV or, in the widest, by over 2 eV, so levels may lie further from one edge or both than is given, and one just inside the true gap may be missed."], "on DD-RSH-CAM": ["Our DFT code then relaxed the perfect cell and six of the defect's structures in DD-RSH-CAM, on the same lattice. The perfect cell's atoms moved by up to 0.04 Å, which gained 0.55 eV, and the defect's structures were given the same moves beforehand. The valence-band top and the gap of 4.78 eV are DD-RSH-CAM's by our DFT code for the crystal's own cell, whose atoms were relaxed likewise, but on a k-mesh and with its symmetry kept. That widened the gap by 0.08 eV. DD-RSH-CAM's share of exact exchange falls from 100% at short range to 24% at long range, which is the inverse of the crystal's electronic permittivity, and is half way between at 0.3 Å.", "At each structure's end our DFT code searched for a lower electronic state, with the net spin free. The atoms were held in that search, so it can miss a state that is lower only once they have moved. For the states that count it found none more than 0.03 eV lower.", "With r²SCAN, VASP also relaxed the states that are stable or nearly so in a larger supercell, of 280 atoms whose images lie 16.2 Å apart, and corrected them likewise. That changed their energies by +0.19 eV at +4. DD-RSH-CAM wasn't run in that cell, and its energies at those charges are given the same changes. Any other charge takes the change of the nearest one that was repeated.", "As the Fermi level rises through the gap, the defect's charge seems to go from +4 to +2, then +1, then 0. (+4/+2) isn't settled: at a charge of +3, no state was found that holds its electron, but with a calculated band mass of 0.25 free-electron masses that would be bound too tightly for a hydrogen-like model. Whatever that state's energy, the charges +4 and +2 cross 4.44 eV above the valence-band top and 0.34 eV below the conduction-band bottom. The charge of +2 may not be stable at all, since the state at a charge of +3 may lie lower. (+2/+1) is shallow: no deeper state of its electron was found, and a hydrogen-like model with a calculated band mass of 0.25 free-electron masses binds it by roughly 0.11 eV. (+1/0) is shallow: no deeper state of its electron was found, and a hydrogen-like model with a calculated band mass of 0.25 free-electron masses binds it by roughly 0.028 eV. No negative state was found to be stable in the gap.", "Counting from the valence-band top, the study from r²SCAN's energies, in HSE06's gap of 3.3 eV, has (+4/+3) not settled; (+3/+2) not settled; (+2/+1) not settled; (+1/0) not settled. Not all of that study's levels are settled.", "At a charge of +2, it has 4 O at 1.61 to 1.68 Å, and 2 O atoms have moved 0.5 to 0.7 Å off their sites. At a charge of +4, it has 6 O at 1.77 to 1.89 Å, and one Zn atom has moved 2.9 Å away from it.", "At a charge of 0 it can rearrange, but the best such structure that was found misses being stable by 0.47 eV where it comes nearest: it has 4 O at 1.64 to 1.81 Å, and one O atom has moved 0.8 Å towards it.", "In DD-RSH-CAM some of the charge is in a band at a charge of +1, so that state is left out.", "The defect's own relaxation in DD-RSH-CAM gained 0.09 eV at +4, 0.12 eV at +3, 0.17 eV at +2 and 0.63 eV at 0.", "No run was made at a negative charge, since the search stops where PBEsol shows no level of the defect's own for more electrons, so such a state isn't ruled out.", "These further numbers aren't settled. States at a charge of +3 and +1 aren't counted, since some of the charge is in a band. If they are counted, then by DD-RSH-CAM's own states, at +4, +3, +2, +1 and 0, the metastable (+4/+3) lies 0.24 eV below the conduction-band bottom, and (+2/+1) lies 0.71 eV inside the conduction band. The energy of so spread an electron depends on the cell. At its one k-point, the perfect crystal's lowest empty level lies 0.74 eV above the conduction-band bottom, and the electron gains up to 0.40 eV by exchange with itself.", "In our tests on oxides of Zn, Cd or main-group metals, DD-RSH-CAM's gap was usually wider than the measured one, in nine of them by 0.7 eV on average. So this gap may be too wide, and levels may lie nearer one edge or both than is given."]}, "run_times": ["HSE06 single point, with a search for lower states, in our DFT code (112 atoms): 18 s on one H100.", "HSE06 relaxation, with a search for lower states, in our DFT code (112 atoms): 21 s on one H200.", "HSE06 band edges of the host in our DFT code (28 atoms): 30 s on 16 vCPUs (AMD EPYC).", "HSE06 relaxation of the host's own cell in our DFT code (28 atoms): 87 s on 8 vCPUs (AMD EPYC).", "HSE06 band edges of the host in our DFT code (28 atoms): 61 s on 8 vCPUs (AMD EPYC).", "HSE06 relaxation, with a search for lower states, in our DFT code, 7 runs (112 to 113 atoms): 725 to 2,703 s each on 16 vCPUs (AMD EPYC, Intel Xeon).", "DD-RSH-CAM single point, with a search for lower states, in our DFT code (112 atoms): 419 s on 16 vCPUs (AMD EPYC).", "DD-RSH-CAM relaxation, with a search for lower states, in our DFT code, 8 runs (112 to 113 atoms): 544 to 7,255 s each on 16 vCPUs (AMD EPYC, Intel Xeon).", "DD-RSH-CAM band edges of the host in our DFT code (28 atoms): 41 s on 16 vCPUs (AMD EPYC).", "DD-RSH-CAM relaxation of the host's own cell in our DFT code (28 atoms): 169 s on 8 vCPUs (Intel Xeon).", "DD-RSH-CAM band edges of the host in our DFT code (28 atoms): 123 s on 8 vCPUs (AMD EPYC).", "HSE06 single point of a reference in our DFT code (2 atoms): 11 s on 8 vCPUs (AMD EPYC).", "r²SCAN single point, with a search for lower states, in our DFT code, 2 runs (112 to 113 atoms): 63 to 144 s each on 16 vCPUs (Intel Xeon).", "r²SCAN single point of a reference in our DFT code (2 atoms): 3 s on 8 vCPUs (AMD EPYC)."]}